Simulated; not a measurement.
{"formula": "LiEuH3", "space_group": "Pm-3m", "property": "band gap", "method": {"name": "HSE06, without phonons or spin–orbit coupling", "program": "our DFT code", "known_error": "In our tests on three rock-salt chalcogenides of divalent europium, HSE06's gap was 1 to 1.5 eV narrower than the measured one, and we have no test on its other compounds."}, "notes": ["The least direct gap is taken within one spin.", "With divalent europium this gap depends on the code: VASP's is usually about 0.3 eV narrower than our DFT code's.", "HSE06 with spin–orbit coupling isn't set up here for magnets.", "The remaining notes are on the crystal's structure and ground state.", "r²SCAN can make the volume of a compound of divalent Eu 5% too small.", "r²SCAN can choose the wrong magnetic order in a metal."], "caution": "The crystal's structure or ground state is in some doubt; see the notes after the results.", "values": {"band_gap_eV": 0.73, "gap_type": "indirect", "valence_top_at": "X", "conduction_bottom_at": "M", "least_direct_gap_eV": 1.62, "least_direct_gap_at": "X", "band_gap_with_spin_orbit_eV": null}, "structure": {"cell": {"a": 3.72}, "sites": [["Li", "1a", 0, 0, 0], ["Eu", "1b", 0.5, 0.5, 0.5], ["H", "3d", 0.5, 0, 0]], "relaxed_in": "r²SCAN", "starting_structure": "a measured one, of the deuterated compound, from the Crystallography Open Database"}, "ground_state": {"method": "r²SCAN", "program": "our DFT code", "energy_above_hull_meV_per_atom": 0, "band_gap_eV": 0.0, "magnetic_order": "ferromagnetic"}, "notes_on_the_results": {"notes": ["Both edges belong to the majority spin.", "The structure was relaxed as a metal's, since r²SCAN leaves it no gap.", "The remaining notes are on the crystal's structure and ground state.", "Its volume ends 5% smaller than in the measured structure from which it began, which is beyond the usual error.", "r²SCAN puts europium's filled 4f states too high, which often closes a gap, and then makes its magnetic order unreliable. In that functional the crystal's electrons nearly fill whole bands, so the real one may well be a semiconductor."]}, "run_times": {"this_property": ["Our DFT code, HSE06 single point with band energies (5 atoms, 7×7×7 k-mesh, bands at 2 k-points, spin-polarised): 9 s on 16 vCPUs (AMD EPYC).", "Our DFT code, PBEsol+U single point (5 atoms, 54 k-points, spin-polarised): 5 s on 4 vCPUs (AMD EPYC).", "Our DFT code, HSE06 single point (5 atoms, 7×7×7 k-mesh, spin-polarised): 13 s on 16 vCPUs (AMD EPYC).", "Together these used 6.2 vCPU-minutes."]}}